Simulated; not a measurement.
{"formula": "GdMg2", "space_group": "Fd-3m", "property": "Mössbauer parameters", "of": {"nucleus": "155Gd"}, "method": {"name": "r²SCAN", "program": "dft", "known_error": "In our tests its isomer shifts missed 17 measured ones by 0.02 mm/s on average, of a range of 0.7."}, "notes": ["The parameters are for atoms at rest. Velocities are for the γ ray of 86.5 keV. The coupling is eQVzz, for the ground level's tabulated quadrupole moment Q of +1270 mb (Stone, IAEA, INDC(NDS)-0833, 2021).", "The isomer shift is against a source in SmPd₃, from the density at the nucleus by a straight line that is fitted to the measured shifts of 17 sites. Thirteen of those sites are in closely related silicides, and none is in an oxide. In our tests on three metals, Vzz was 0.4 to 1.6 times the measured one.", "Spin–orbit coupling is left out, which can move the gradients at and beside Gd. In our tests it moved some heavy elements' by next to nothing, and Bi's in Bi₂Se₃ by over half.", "The gradients are those of the magnetic state, whose order, uneven filling of the orbitals or slight distortion can give a site a gradient or an asymmetry that the structure's symmetry forbids.", "The remaining notes are on the crystal's structure and ground state.", "r²SCAN can choose the wrong magnetic order in a metal."], "caution": "The crystal's structure or ground state is in some doubt; see the notes after the results.", "structure": {"origin_choice": 2, "cell": {"a": 8.599}, "sites": [["Gd", "8a", 0.125, 0.125, 0.125], ["Mg", "16d", 0.5, 0.5, 0.5]], "relaxed_in": "r²SCAN", "starting_structure": "a measured one from the Crystallography Open Database"}, "values": {"sites": {"Gd": {"isomer_shift_mm_per_s": 0.31, "quadrupole_coupling_mm_per_s": 2.93, "Vzz_1e21_V_per_m2": 6.66, "asymmetry": 0, "Vzz_axis": "along ⟨111⟩ (towards a neighbouring Gd)"}}}, "ground_state": {"method": "r²SCAN", "program": "dft", "energy_above_hull_meV_per_atom": 0, "magnetic_order": "antiferromagnetic"}, "notes_on_the_results": {"notes": ["No hyperfine field is given, since in our tests at Eu and Gd its contact part was 3 to 8 times the whole measured field.", "The structure's symmetry would allow no gradient at Gd, but the magnetic order, or a distortion too slight to be shown, breaks that symmetry.", "The remaining notes are on the crystal's structure and ground state.", "In its magnetic order, a distortion shifts atoms by up to 0.01 Å, which is averaged out in the structure that is given."]}, "run_times": {"this_property": ["r²SCAN single point with electric field gradients, 2 runs (12 atoms, spin-polarised): 29 s (256 k-points) and 61 s (784 k-points) on 16 vCPUs (AMD EPYC)."]}}